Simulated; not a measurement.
{"formula": "EuRuCdH6", "space_group": "F-43m", "property": "refractive index and optical absorption", "method": {"name": "r²SCAN by independent particles, moved to HSE06's gap, without excitons, local fields, phonons or spin–orbit coupling", "program": "dft", "known_error": "We have no test on magnets, and in our tests on 54 other crystals with direct gaps over 1.2 eV, it missed the refractive index measured below the gap by 3% on average."}, "notes": ["The onsets share the error of HSE06's gap. In our tests on three rock-salt chalcogenides of divalent europium, HSE06's gap was 1 to 1.5 eV narrower than the measured one, and we have no test on its other compounds.", "The remaining notes are on the crystal's structure and ground state.", "r²SCAN can make the volume of a compound of divalent Eu 5% too small.", "r²SCAN puts europium's filled 4f states too high, so the real gap may be much wider than r²SCAN's.", "r²SCAN can choose the wrong magnetic order, or give one to a crystal that really has none."], "caution": "Some of these results are doubtful; see the notes after them.", "values": {"refractive_index_at_long_wavelengths": 2.62, "electronic_permittivity": 6.86, "refractive_index_at_589_nm": 3.13, "abbe_number": null, "onset_of_direct_absorption_at_1_per_μm_eV": 1.77, "onset_above_band_gap_eV": 0.02, "onset_of_direct_absorption_at_10_per_μm_eV": 1.98, "direct_absorption_at_589_nm_per_μm": 12, "efficiency_of_an_ideal_solar_cell_0.5_μm_thick_by_direct_absorption_percent": 27.3}, "structure": {"cell": {"a": 7.126}, "sites": [["Eu", "4a", 0, 0, 0], ["Ru", "4c", 0.25, 0.25, 0.25], ["Cd", "4b", 0.5, 0.5, 0.5], ["H", "24g", 0.0114, 0.25, 0.25]], "relaxed_in": "r²SCAN", "starting_structure": "a calculated one, made by putting other elements into a structure from the Materials Project or the Crystallography Open Database and relaxing it with the learned potential PET-OMat"}, "ground_state": {"method": "r²SCAN", "program": "dft", "energy_above_hull_meV_per_atom": 0, "magnetic_order": "ferromagnetic", "kind_of_order_is_decided_in_this_method": false}, "notes_on_the_results": {"notes": ["Every transition is moved up by 1.46 eV, which makes the least direct gap 1.77 eV, as in HSE06. The band gap in HSE06 is 1.74 eV, and without phonons nothing is absorbed between the two.", "The transition across r²SCAN's least direct gap, at X, is weak: its Kane energy 2|p|²/m is 0.17 eV, as a mean over polarisations. That is summed over the 3 transitions within about 0.03 eV of the lowest. No transition at that point up to 3.0 eV higher has a mean Kane energy of 1 eV.", "Up to 9 eV, the mean ε₂, smoothed by 0.1 eV, has 7 peaks, of which the lowest in energy and the most prominent are 7.6 at 2.4 eV, 5.4 at 5.2 eV, 11 at 6.4 eV and 9.8 at 7.4 eV.", "Light of 589 nm lies above the direct gap, so the index there is the real part of a complex one, which we haven't tested and which can change fast with the wavelength. The index doesn't rise from 656 nm to 486, where it is 3.16 and 1.59, so it has no Abbe number.", "Sunlight (AM1.5G) offers 21.2 mA/cm² above the band gap of 1.74 eV, of which a film 500 nm thick on a mirror, with no reflection at its front, absorbs 20.5. With only the radiative loss of a perfect absorber with that gap, a film's efficiency would be 27.3%. That is as uncertain as the absorption near the edge.", "The shift exceeds the gap that it corrects, so the strength of the absorption near the edge is uncertain. Where that absorption is strong, the index is uncertain too, even at long wavelengths. In a magnet one shift for all transitions is crude, and those within an ion's own shell, which colour many such crystals, are missing. r²SCAN misplaces the f levels of Eu, so the transitions from or to them are unreliable.", "The remaining notes are on the crystal's structure and ground state.", "The magnetic order is undecided, since the lowest states are too close to rank with confidence.", "The gap depends on the order: in r²SCAN and on the same k-points, another state, with opposed spins and no net moment, has a gap that is 0.09 eV wider."]}, "run_times": {"this_property": ["HSE06 single point with band energies (9 atoms, 4×4×4 k-mesh, bands at 1 k-point, spin-polarised): 14 s on 16 vCPUs (Intel Xeon).", "r²SCAN single point with independent-particle optics (9 atoms, 8×8×8 k-mesh, 73 bands, k·p interpolation between the k-points, spin-polarised): 57 s on 4 vCPUs (Intel Xeon).", "r²SCAN single point with independent-particle optics (9 atoms, 8×8×8 k-mesh, 1 k-point for the optics, 28 empty bands, spin-polarised): 35 s on 4 vCPUs (Intel Xeon).", "Together these used 9.9 vCPU-minutes."]}}